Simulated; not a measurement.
{"material": "amorphous B₆₈Na₁₇P₁₅ oxide", "nominal_atomic_percent": {"B": 27.42, "Na": 6.85, "O": 59.68, "P": 6.05}, "how_its_cells_were_made": "The learned potential PET-MAD-S 1.6 cooled 6 melts of about 99 atoms (starting temperature 2700 to 3400 K) at 75 to 93 K/ps, with its pressure corrected to DFT's, to 45% of their starting temperature, and then to 300 K in a few ps. VASP, in r²SCAN+rVV10 without spin, then relaxed each glass's atoms and volume at 0 K. Springs kept the hot anions from pairing. So fast a quench leaves more disorder than a real glass has, and the composition may really crystallise or unmix.", "cell": "Number 3 of 6. One cell's values scatter about the glass's.", "atoms_in_the_cell": {"B": 27, "Na": 7, "O": 59, "P": 6}, "structure": {"method": "A learned potential's quench, last relaxed in r²SCAN+rVV10 by our DFT code.", "cubic_cell_side_angstrom": 10.379, "positions_angstrom": {"B": [[0.25, 5.96, 2.03], [4.59, 6.92, 1.09], [8.51, 4.64, 9.37], [1.69, 6.89, 6.13], [7.89, 0.84, 1.91], [1.01, 0.09, 2.15], [6.33, 3.41, 9.15], [7.59, 6.21, 5.43], [9.86, 0.7, 0.31], [0.41, 7.44, 0.08], [1.4, 3.68, 1.96], [2.8, 5.48, 4.5], [5.65, 7.64, 5.47], [1.32, 2.37, 7.29], [7.95, 8.73, 2.41], [6.74, 8.66, 0.21], [3.02, 3.31, 5.67], [10.0, 1.99, 2.79], [2.9, 9.82, 3.64], [2.68, 6.61, 10.09], [4.64, 5.29, 9.74], [3.46, 8.69, 5.83], [8.54, 6.47, 3.36], [4.44, 6.72, 3.45], [9.64, 6.89, 6.69], [3.91, 2.8, 2.31], [5.74, 1.94, 0.73]], "Na": [[10.27, 4.3, 4.95], [7.85, 9.83, 5.13], [7.21, 3.38, 3.7], [5.29, 9.13, 8.28], [3.41, 2.81, 9.41], [7.83, 1.27, 8.87], [3.5, 9.66, 0.68]], "O": [[8.79, 10.36, 7.48], [3.27, 6.04, 3.34], [1.26, 5.1, 1.76], [5.03, 7.26, 2.34], [0.58, 7.04, 6.92], [5.95, 2.1, 9.76], [5.14, 4.25, 9.07], [6.72, 3.1, 7.71], [6.55, 1.4, 1.65], [1.82, 3.24, 6.26], [9.79, 8.18, 9.78], [0.28, 3.19, 2.75], [4.42, 2.39, 1.1], [2.69, 3.29, 2.52], [5.3, 6.02, 0.32], [0.39, 0.86, 3.04], [3.46, 4.41, 5.01], [8.76, 4.48, 7.93], [5.9, 0.93, 4.88], [9.76, 4.21, 10.1], [9.61, 5.7, 2.9], [6.98, 7.51, 5.7], [3.01, 9.99, 6.41], [3.55, 0.67, 3.76], [3.11, 8.76, 4.41], [2.37, 1.48, 7.87], [4.91, 8.62, 6.07], [7.32, 8.35, 9.28], [3.3, 5.57, 9.47], [8.66, 1.93, 2.58], [5.55, 9.18, 0.2], [0.61, 0.08, 0.82], [3.89, 2.22, 5.69], [7.56, 8.22, 1.21], [6.94, 5.23, 6.34], [1.66, 5.97, 5.1], [8.51, 7.84, 3.29], [0.88, 9.87, 7.81], [7.85, 10.04, 2.76], [3.34, 7.34, 0.68], [8.34, 3.24, 5.75], [1.04, 3.33, 8.44], [8.42, 6.1, 9.72], [1.43, 6.99, 9.71], [9.07, 6.27, 5.66], [2.11, 9.73, 2.49], [4.81, 2.69, 3.41], [8.77, 7.44, 7.62], [3.15, 9.73, 8.91], [7.43, 3.93, 9.87], [2.8, 7.58, 6.45], [0.17, 1.67, 6.85], [5.01, 6.75, 4.66], [1.42, 3.03, 0.53], [10.23, 9.91, 5.46], [8.58, 0.49, 0.63], [0.2, 7.19, 1.38], [7.55, 5.78, 4.02], [10.06, 1.7, 9.71]], "P": [[10.12, 0.15, 6.8], [8.59, 7.48, 9.12], [4.63, 1.55, 4.49], [7.7, 3.97, 6.88], [0.37, 3.1, 9.79], [2.39, 10.3, 7.77]]}}, "density": {"method": "The volume that VASP's r²SCAN+rVV10 gave after the learned potential's quench.", "known_error": "It was 4% from the measured density (root mean square) in 45 oxide glasses and dense films.", "g_per_cm3": 2.35}, "thermal_conductivity": {"method": "Calculated by the harmonic theory of Allen and Feldman, in r²SCAN+rVV10 without spin, by our plane-wave PAW DFT code. That relaxed the cell's atoms again at its volume, to 0.003 eV/Å, and found its force constants by perturbation theory, at 500 eV and Γ. They were interpolated to 4×4×4 wavevectors, with the long-ranged forces of the Born charges. A mode's diffusivity sums its couplings to the others by the heat flux, and we gave that sum's delta function a Gaussian's standard deviation of 1.9 meV, which is four spacings of the lower half of the modes. The modes have Bose–Einstein statistics, and the structure is frozen at every temperature. Anharmonicity, the long free paths of sound waves, any electrons' heat and a film's interfaces are left out.", "known_error": "It usually reads low, and it failed its check on films. For about 55 bulk oxide glasses at room temperature, it gave a median 0.8 of the measured value, and 0.65 to 1.1 for eight in ten. About a quarter of those were measured as diffusivities, which we multiplied by our own heat capacities. For 19 oxide and nitride films the median was 0.8 too, but that range was 0.5 to 1.6, and it predicted the changes between one laboratory's films no better than assuming none. In–Zn and In–Ga–Zn oxides read 0.45 to 0.75, and no oxide of Hf or Zr could be checked. Other temperatures are nearly unchecked, and the cold values can be much lower still, as Si₃N₄'s was at 100 K.", "at_300_k_w_per_m_k": 0.745, "along_x_y_and_z_at_300_k_w_per_m_k": [0.914, 0.62, 0.7], "by_temperature_w_per_m_k": {"100 K": 0.365, "150 K": 0.493, "200 K": 0.595, "250 K": 0.677, "300 K": 0.745, "400 K": 0.848, "500 K": 0.921, "600 K": 0.973}}, "dielectric_response": {"method": "Perturbation theory in r²SCAN+rVV10 by our DFT code, on a shifted 2×2×2 mesh, with the ions' part from the harmonic modes at Γ. One soft mode can dominate that part in a cell.", "known_error": "These weren't themselves checked against measurements. In 356 oxide cells both constants were a median 2% above those of a method in VASP, whose static constant erred by about 25% against measured oxides. That one was 1.6 to 1.8 times too high for five of nine films with much La or Zr, and only 0.4 to 0.6 of the four highest measured constants, those of Nb₂O₅, SrTa₂O₆, LaLuO₃ and a bismuth borate.", "electronic_dielectric_constant": 2.34, "static_dielectric_constant": 5.77, "mean_born_charges_e": {"B": 2.32, "Na": 1.12, "O": -1.54, "P": 3.35}}, "run_times": ["r²SCAN+rVV10 relaxation, perturbation theory with a field and Allen–Feldman sums in our DFT code (99 atoms): 368 s on 16 vCPUs (AMD EPYC)."]}